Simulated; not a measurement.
{"formula": "PbIn2S4", "space_group": "Pnma", "property": "orbital make-up of the electronic states", "method": {"name": "r²SCAN, with Löwdin's projections of the states", "program": "our DFT code", "known_error": "In our tests on 61 crystals, our DFT code and VASP agreed within 0.05 eV on a centre and 1 point on a share nine times in ten, but another choice of orbitals often changes a share by 10 to 60% of itself, and typically moves a centre by 0.1 eV, or by 0.3 for an early metal's d and 0.7 for a metal's p."}, "notes": ["Our DFT code projects the states on free atoms' orbitals, made orthogonal by Löwdin's method, and our own script averages over energy, so counts and shares are approximate.", "A shell's centre is the mean energy of the middle 80% of its filled states, over all its element's atoms, and its marks are the means around their 10% and 90% points. Its count includes its share of the bonds, so a formally empty shell has one too.", "Energies are from the valence-band top, and states are counted down to −17 eV. A shell may have gaps between its marks, so its centre is a mean and needn't be a level. Weight in a distant band can pull a mark far out, and the centre too.", "The shares of the highest filled and the lowest empty state are means over any states that are degenerate with them. Those within 0.3 eV can differ, since a flatter band nearby can outweigh that state.", "The rest of the states lies in shells that aren't named, such as most elements' outer s, or in no orbital, as between the atoms.", "These states are calculated without spin–orbit coupling, which would split In 5p and Pb 6p.", "The remaining notes are on the crystal's structure and ground state.", "With spin–orbit coupling a gap in r²SCAN is usually too narrow, so it needn't be nearer the real one than the gap without."], "caution": "The crystal's structure or ground state is in some doubt; see the notes after the results.", "values": {"filled_shells": {"Pb 6s": {"electrons_per_atom": 1.9, "centre_eV": -6.73, "lower_mark_eV": -8.4, "upper_mark_eV": -1.3}, "Pb 6p": {"electrons_per_atom": 1.4, "centre_eV": null, "lower_mark_eV": null, "upper_mark_eV": -1.1}, "In 5s": {"electrons_per_atom": 0.9, "centre_eV": -5.88, "lower_mark_eV": -12.6, "upper_mark_eV": -3.3}, "In 5p": {"electrons_per_atom": 1.6, "centre_eV": null, "lower_mark_eV": null, "upper_mark_eV": -1.6}, "S 3p": {"electrons_per_atom": 4.7, "centre_eV": -2.08, "lower_mark_eV": -5.0, "upper_mark_eV": -0.5}}, "shares_within_0.3_eV_of_the_valence_band_top_percent": {"S 3p": 86, "Pb 6s": 9, "Pb 6p": 1, "In 5p": 1, "the rest": 2}, "shares_within_0.3_eV_of_the_conduction_band_bottom_percent": {"In 5s": 38, "Pb 6p": 28, "S 3p": 23, "In 5p": 3, "the rest": 7}, "shares_of_the_highest_filled_state_percent": {"S 3p": 84, "Pb 6s": 14, "In 5p": 1, "the rest": 1}, "shares_of_the_lowest_empty_state_percent": {"In 5s": 40, "Pb 6p": 25, "S 3p": 25, "In 5p": 2, "the rest": 7}}, "structure": {"cell": {"a": 11.902, "b": 3.867, "c": 13.746}, "sites": [["Pb", "4c", 0.2541, 0.25, 0.1621], ["In", "4c", 0.0689, 0.25, 0.3872], ["In", "4c", 0.0802, 0.25, 0.9018], ["S", "4c", 0.0882, 0.25, 0.5724], ["S", "4c", 0.2946, 0.25, 0.8363], ["S", "4c", 0.3768, 0.25, 0.528], ["S", "4c", 0.4629, 0.25, 0.2807]], "relaxed_in": "r²SCAN", "starting_structure": "a measured one from the Crystallography Open Database"}, "ground_state": {"method": "r²SCAN", "program": "our DFT code", "energy_above_hull_meV_per_atom": 0, "magnetic_order": "none"}, "notes_on_the_results": {"notes": ["Part of Pb 6p lies far down, among the s bands, which pull its lower mark down to −12.1 eV, and can pull its centre too, which comes out at −3.73 eV, so neither is given as a value.", "Part of In 5p lies far down, among the s bands, which pull its lower mark down to −12.6 eV, and can pull its centre too, which comes out at −5.98 eV, so neither is given as a value.", "The remaining notes are on the crystal's structure and ground state.", "The crystal's relaxation moved far from the starting structure.", "Learned potentials relaxed some other structures of this formula and put them higher, and DFT didn't calculate them, so one may still be lower.", "Spin–orbit coupling narrows the gap in r²SCAN little, if at all. In our tests on such compounds of Pb, Bi or Po, that gap was typically 20 to 30% narrower than HSE06's, which may itself be too wide."]}, "run_times": {"this_property": ["Our DFT code, r²SCAN single point with density of states (28 atoms, 63 k-points, 280-point k-mesh for the density of states): 81 s on 16 vCPUs (AMD EPYC)."]}}